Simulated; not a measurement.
{"material": "TiAl(101) on Ta₂C(0001) (anti-CdI₂ structure)", "family": "metal films on conducting carbides and nitrides", "design": {"metal": "TiAl(101)", "substrate": "Ta2C(0001)"}, "interface": "TiAl(101) on Ta₂C(0001) (anti-CdI₂ structure)", "metal_structure": "L1₀", "model": "A clean film on a clean face, at 0 K. It is strained to a common cell with at least six of its atoms to a layer, and never to a smaller one or a multiple of that, even where the two lattices match, so it usually meets the face at many different sites. The work of adhesion is the work to part them, or twice the metal's surface energy if that is less. The contact angle follows from it by the Young–Dupré equation.", "method": "r²SCAN+rVV10 with PAW at 450 eV, in the DFT code. The learned potential PET-MAD searched for the face's reconstruction and the film's placing, and DFT relaxed the lowest that it found, with the ceramic's lower half held and the film's outer layers rigid. There is no dipole correction. Each material's crystal and surface energy, and an insulator's band edges, were calculated once beforehand, and aren't among this design's timed runs.", "check_against_measurements": {"summary": "The work of adhesion was compared with published wetting, mostly read at second hand (Samsonov 1980, Xiao 1996, Nicholas 1998, Frage 2002, and others). Nearly all is of liquid drops, whose works were divided by 0.78, the median ratio of the liquids' measured tensions to the calculated surface energies. Only six pairs on these crystals were scored, too few for a verdict. Changes between Ag, Cu, Co and Ni on TiN were 0.89 J/m² off, against 1.68 for predicting none. The one change of substrate was 2.7 J/m² off, against a single doubtful angle for Co on ZrN, so the least change is supported only for a change of metal. On TiN and TiC, Ag, Cu, Co and Sn came out 0.5 to 1.2 J/m² too high. Pairs that reacted in the laboratory or were disputed were left out, though some are allowed here, such as Co on TiC. The angle was not scored, and the height is unchecked. Those six are all on the rock salt structure. Two that were found later, Cu on Mo₂C and Ag on Ti₂SnC, were missed by 0.1 and 0.2 J/m². The second was calculated to wet fully, so its value is just twice silver's surface energy. The other structures are unchecked, as are films of Sb, Bi and compounds.", "properties": {"work of adhesion": {"bar": "missed, with an error in a change of 1.30 J/m² where at most 0.45 was allowed, on 4 independent changes where 8 were needed", "least_change_taken_as_resolved": "1.5 J/m²"}}}, "warnings": ["The film is perfectly ordered, and none of its elements is let gather at a face. Its contact angle is only formal."], "work_of_adhesion_J_per_m2": 4.09, "work_to_part_J_per_m2": 4.52, "work_to_part_before_sides_relax_J_per_m2": 4.76, "work_to_part_by_PET_MAD_J_per_m2": 4.09, "given_back_as_sides_relax_J_per_m2": {"film": 0.17, "ceramic": 0.07}, "contact_angle_degrees": 0, "metal_surface_energy_J_per_m2": 2.05, "ceramic_surface_energy_mean_of_both_faces_J_per_m2": 3.41, "first_layer_above_highest_ceramic_atom_angstrom": 2.39, "first_layer_to_nearest_ceramic_atom": {"Al–Ta": {"least_angstrom": 2.67, "mean_angstrom": 2.71, "film_atoms": 6, "film_atoms_near_the_least": 6, "near_means_within_angstrom": 0.35}, "Al–C": {"least_angstrom": 3.63, "mean_angstrom": 3.86, "film_atoms": 6, "film_atoms_near_the_least": 4, "near_means_within_angstrom": 0.35}, "Ti–Ta": {"least_angstrom": 2.7, "mean_angstrom": 2.8, "film_atoms": 6, "film_atoms_near_the_least": 6, "near_means_within_angstrom": 0.35}, "Ti–C": {"least_angstrom": 3.76, "mean_angstrom": 3.83, "film_atoms": 6, "film_atoms_near_the_least": 6, "near_means_within_angstrom": 0.35}}, "in_the_top_angstrom_of_a_cell_of_the_bare_face": "1 Ta", "area_angstrom2": 83.4, "film_principal_strains": [0.0484, -0.0424], "angle_as_laid_between_film_shortest_in_plane_bond_and_face_shortest_repeat_degrees": 30.0, "k_mesh": [5, 2, 1], "crystals": ["Ta₂C is indexed in P-3m1, with a = 3.103 Å, c = 4.933 Å, as DFT relaxed it. It started from the Crystallography Open Database's entry 8101059, which PET-MAD relaxed first.", "TiAl is indexed in P4/mmm, with a = 2.806 Å, c = 4.057 Å, as DFT relaxed it. It started from the Materials Project's entry mp-1953, which PET-MAD relaxed first."], "structure_relaxed_by_PET_MAD": {"cell_angstrom": [[-4.654, 2.687, 0.0], [-7.757, -13.436, 0.0], [0.0, 0.0, 27.824]], "elements": ["Ta", "Ta", "Ta", "Ta", "Ta", "Ta", "Ta", "Ta", "Ta", "Ta", "C", "C", "C", "C", "C", "C", "C", "C", "C", "C", "Ta", "Ta", "Ta", "Ta", "Ta", "Ta", "Ta", "Ta", "Ta", "Ta", "Ta", "Ta", "Ta", "Ta", "Ta", "Ta", "Ta", "Ta", "Ta", "Ta", "C", "C", "C", "C", "C", "C", "C", "C", "C", "C", "Ta", "Ta", "Ta", "Ta", "Ta", "Ta", "Ta", "Ta", "Ta", "Ta", "Ti", "Ti", "Ti", "Ti", "Ti", "Ti", "Al", "Al", "Al", "Al", "Al", "Al", "Ti", "Ti", "Ti", "Ti", "Ti", "Ti", "Al", "Al", "Al", "Al", "Al", "Al", "Ti", "Ti", "Ti", "Ti", "Ti", "Ti", "Al", "Al", "Al", "Al", "Al", "Al", "Ti", "Ti", "Ti", "Ti", "Ti", "Ti", "Al", "Al", "Al", "Al", "Al", "Al"], "positions_angstrom": [[-7.756, -9.854, 5.5], [-10.858, -9.854, 5.5], [-6.204, -7.166, 5.5], [-9.307, -7.166, 5.5], [-4.653, -4.479, 5.5], [-7.756, -4.479, 5.5], [-3.101, -1.792, 5.5], [-6.204, -1.792, 5.5], [-1.55, 0.895, 5.5], [-4.653, 0.895, 5.5], [-10.859, -8.062, 6.71], [-9.308, -10.749, 6.71], [-9.308, -5.375, 6.71], [-7.756, -8.062, 6.71], [-7.756, -2.688, 6.71], [-6.205, -5.375, 6.71], [-6.205, -0.0, 6.71], [-4.654, -2.688, 6.71], [-4.654, 2.687, 6.71], [-3.102, -0.0, 6.71], [-9.308, -8.957, 7.956], [-7.757, -11.644, 7.956], [-7.757, -6.27, 7.956], [-6.206, -8.957, 7.956], [-6.206, -3.583, 7.956], [-4.654, -6.27, 7.956], [-4.654, -0.896, 7.956], [-3.103, -3.583, 7.956], [-3.103, 1.791, 7.956], [-1.551, -0.896, 7.956], [-7.747, -9.851, 10.396], [-10.859, -9.845, 10.383], [-6.195, -7.169, 10.406], [-9.311, -7.163, 10.417], [-4.657, -4.478, 10.412], [-7.75, -4.481, 10.404], [-3.108, -1.79, 10.375], [-6.201, -1.801, 10.386], [-1.553, 0.898, 10.381], [-4.653, 0.897, 10.377], [-6.2, -10.744, 11.68], [-9.3, -10.754, 11.634], [-4.652, -8.065, 11.681], [-7.743, -8.076, 11.645], [-3.08, -5.376, 11.642], [-6.19, -5.371, 11.676], [-1.534, -2.692, 11.618], [-4.659, -2.692, 11.666], [-0.016, -0.021, 11.624], [-3.088, 0.023, 11.632], [-9.302, -8.998, 12.903], [-7.735, -11.704, 12.878], [-7.722, -6.294, 12.9], [-6.231, -8.937, 12.961], [-6.234, -3.57, 12.962], [-4.603, -6.274, 12.922], [-4.591, -0.896, 12.872], [-3.06, -3.552, 12.874], [-3.109, 1.854, 12.882], [-1.6, -0.937, 12.882], [-15.955, -18.473, 15.348], [-13.463, -14.074, 15.326], [-18.518, -22.963, 15.294], [-18.329, -17.192, 15.349], [-15.711, -12.73, 15.282], [-20.868, -21.544, 15.347], [-15.764, -15.689, 15.25], [-13.031, -11.06, 15.318], [-18.295, -20.112, 15.583], [-13.403, -16.995, 15.575], [-10.794, -12.588, 15.392], [-15.95, -21.385, 15.239], [-14.1, -15.41, 17.708], [-11.495, -10.945, 17.682], [-16.664, -19.89, 17.72], [-16.414, -14.074, 17.704], [-13.815, -9.596, 17.69], [-19.012, -18.549, 17.718], [-16.564, -16.975, 17.669], [-13.972, -12.49, 17.656], [-19.149, -21.468, 17.703], [-14.244, -18.336, 17.716], [-11.652, -13.852, 17.657], [-16.818, -22.79, 17.67], [-14.9, -16.816, 20.017], [-12.314, -12.338, 20.017], [-17.485, -21.295, 20.017], [-17.227, -15.473, 20.017], [-14.641, -10.994, 20.017], [-19.812, -19.951, 20.017], [-17.356, -18.384, 20.017], [-14.77, -13.905, 20.017], [-19.942, -22.862, 20.017], [-15.029, -19.727, 20.017], [-12.443, -15.249, 20.017], [-17.615, -24.206, 20.017], [-15.736, -18.266, 22.324], [-13.151, -13.787, 22.324], [-18.322, -22.744, 22.324], [-18.064, -16.922, 22.324], [-15.478, -12.444, 22.324], [-20.649, -21.4, 22.324], [-15.607, -15.354, 22.324], [-13.021, -10.876, 22.324], [-18.193, -19.833, 22.324], [-13.28, -16.698, 22.324], [-10.694, -12.22, 22.324], [-15.866, -21.177, 22.324]]}, "structure_relaxed_by_DFT": {"cell_angstrom": [[-4.654, 2.687, 0.0], [-7.757, -13.436, 0.0], [0.0, 0.0, 27.824]], "elements": ["Ta", "Ta", "Ta", "Ta", "Ta", "Ta", "Ta", "Ta", "Ta", "Ta", "C", "C", "C", "C", "C", "C", "C", "C", "C", "C", "Ta", "Ta", "Ta", "Ta", "Ta", "Ta", "Ta", "Ta", "Ta", "Ta", "Ta", "Ta", "Ta", "Ta", "Ta", "Ta", "Ta", "Ta", "Ta", "Ta", "C", "C", "C", "C", "C", "C", "C", "C", "C", "C", "Ta", "Ta", "Ta", "Ta", "Ta", "Ta", "Ta", "Ta", "Ta", "Ta", "Ti", "Ti", "Ti", "Ti", "Ti", "Ti", "Al", "Al", "Al", "Al", "Al", "Al", "Ti", "Ti", "Ti", "Ti", "Ti", "Ti", "Al", "Al", "Al", "Al", "Al", "Al", "Ti", "Ti", "Ti", "Ti", "Ti", "Ti", "Al", "Al", "Al", "Al", "Al", "Al", "Ti", "Ti", "Ti", "Ti", "Ti", "Ti", "Al", "Al", "Al", "Al", "Al", "Al"], "positions_angstrom": [[-7.756, -9.854, 5.5], [-10.858, -9.854, 5.5], [-6.204, -7.166, 5.5], [-9.307, -7.166, 5.5], [-4.653, -4.479, 5.5], [-7.756, -4.479, 5.5], [-3.101, -1.792, 5.5], [-6.204, -1.792, 5.5], [-1.55, 0.895, 5.5], [-4.653, 0.895, 5.5], [-10.859, -8.062, 6.71], [-9.308, -10.749, 6.71], [-9.308, -5.375, 6.71], [-7.756, -8.062, 6.71], [-7.756, -2.688, 6.71], [-6.205, -5.375, 6.71], [-6.205, -0.0, 6.71], [-4.654, -2.688, 6.71], [-4.654, 2.687, 6.71], [-3.102, -0.0, 6.71], [-9.308, -8.957, 7.956], [-7.757, -11.644, 7.956], [-7.757, -6.27, 7.956], [-6.206, -8.957, 7.956], [-6.206, -3.583, 7.956], [-4.654, -6.27, 7.956], [-4.654, -0.896, 7.956], [-3.103, -3.583, 7.956], [-3.103, 1.791, 7.956], [-1.551, -0.896, 7.956], [-7.736, -9.865, 10.429], [-10.852, -9.858, 10.421], [-6.181, -7.177, 10.436], [-9.294, -7.176, 10.442], [-4.636, -4.487, 10.43], [-7.736, -4.49, 10.435], [-3.093, -1.792, 10.413], [-6.182, -1.804, 10.415], [-1.536, 0.886, 10.416], [-4.635, 0.888, 10.409], [-6.184, -10.753, 11.683], [-9.286, -10.766, 11.638], [-4.637, -8.077, 11.684], [-7.732, -8.084, 11.654], [-3.066, -5.377, 11.647], [-6.174, -5.382, 11.67], [-1.517, -2.704, 11.615], [-4.644, -2.71, 11.668], [-0.004, -0.029, 11.643], [-3.074, 0.017, 11.658], [-9.286, -9.01, 12.906], [-7.721, -11.7, 12.898], [-7.702, -6.298, 12.903], [-6.215, -8.948, 12.967], [-6.222, -3.591, 12.959], [-4.586, -6.279, 12.922], [-4.59, -0.916, 12.885], [-3.041, -3.558, 12.877], [-3.095, 1.843, 12.897], [-1.577, -0.955, 12.895], [-15.994, -18.432, 15.344], [-13.495, -14.028, 15.304], [-18.558, -22.923, 15.3], [-18.38, -17.148, 15.342], [-15.722, -12.677, 15.276], [-20.898, -21.487, 15.337], [-15.811, -15.646, 15.246], [-13.059, -11.018, 15.332], [-18.362, -20.06, 15.597], [-13.446, -16.936, 15.573], [-10.81, -12.549, 15.418], [-16.014, -21.326, 15.235], [-14.117, -15.388, 17.721], [-11.512, -10.934, 17.704], [-16.692, -19.871, 17.729], [-16.439, -14.052, 17.716], [-13.826, -9.572, 17.707], [-19.032, -18.53, 17.739], [-16.589, -16.951, 17.671], [-13.986, -12.468, 17.66], [-19.173, -21.454, 17.699], [-14.267, -18.312, 17.71], [-11.672, -13.835, 17.653], [-16.836, -22.77, 17.679], [-14.918, -16.818, 20.008], [-12.333, -12.34, 20.008], [-17.504, -21.297, 20.008], [-17.246, -15.475, 20.008], [-14.66, -10.996, 20.008], [-19.831, -19.953, 20.008], [-17.375, -18.386, 20.008], [-14.789, -13.907, 20.008], [-19.961, -22.864, 20.008], [-15.048, -19.729, 20.008], [-12.462, -15.251, 20.008], [-17.634, -24.208, 20.008], [-15.755, -18.268, 22.316], [-13.17, -13.789, 22.316], [-18.341, -22.746, 22.316], [-18.082, -16.924, 22.316], [-15.497, -12.446, 22.316], [-20.668, -21.402, 22.316], [-15.626, -15.356, 22.316], [-13.04, -10.878, 22.316], [-18.212, -19.835, 22.316], [-13.299, -16.7, 22.316], [-10.713, -12.222, 22.316], [-15.885, -21.179, 22.316]]}, "work_of_adhesion_is_capped": "The calculated work to part is larger than the metal's own work of cohesion, so the work of adhesion is the latter. The work to part is the interface's, and a margin of under about 0.1 J/m² doesn't settle which would break first.", "run_times": ["search of a film's placings with PET-MAD (108 atoms): 59 s on 16 vCPUs (AMD EPYC).", "r²SCAN+rVV10 relaxation of a slab, 5 runs (48 to 108 atoms): 33 to 179 s each on 16 vCPUs (AMD EPYC)."]}